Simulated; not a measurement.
{"formula": "PtS2", "space_group": "P-3m1", "property": "band gap's change with temperature", "method": {"name": "the non-adiabatic theory of Allen, Heine and Cardona, with r²SCAN's electrons and harmonic phonons from displaced atoms in a supercell", "program": "VASP 6.6.1, with our DFT code for the Born charges, the electronic permittivity and the expansion's effect on the gap; UPET 0.3.1 for the learned potentials; phonopy 4.13.0 to test the phonons; and our own scripts for the force constants, the longest polar waves, Fröhlich's estimate and the expansion", "known_error": "In our tests on tetrahedral group IV, III–V and II–VI semiconductors, 12 slopes near 300 K were typically 12% off measurement, mostly too gentle, and 15 zero-point shifts 40% off (most against the values in Miglio et al., arXiv:2011.12765), mostly too large in size, but other crystals may err far more: in LiH the method missed nearly all of the gap's measured fall from 0 to 300 K."}, "notes": ["Each shift, and each change of the cell, is from the static crystal, whose atoms are at rest. A band edge's shift is positive upward in energy. The edges' wave vectors are the ground state's, and a real or warm crystal may order its valleys otherwise. Excitons, spin–orbit coupling and the phonons' anharmonicity are left out.", "The thermal expansion is by the quasi-harmonic approximation to first order, in the learned potential PET-OMAD, on a structure that the potential relaxed and DFT didn't. Its strains are put on the cell that is given, and DFT gives their effect on the gap.", "That expansion may be far off, as the learned potential that gives it has no dispersion, which layers, chains and molecules need.", "The phonons were calculated in one supercell, of 54 atoms and with one wave vector for its electrons, and interpolated to a mesh of 36×36×22, with a correction for longer polar waves.", "With Pt, spin–orbit coupling can change an edge and its shift.", "The vibrations are calculated without rVV10, in the cell that was relaxed with it.", "In our tests on layered HfS₂ and MoSe₂, the gap's fall from 0 to 300 K at a fixed lattice was a fifth and a half of the measured one (PMC9502516 and PMC8978178), and the expansion made both misses larger.", "Fröhlich's binding, αħω, is what the field of the polar phonons alone would give a carrier at its band edge, and is only for comparison. Its mass is the square of the mean of √m over directions and over the edge's bands, a polar phonon's energy from the edge.", "A band edge's k is in the reciprocal vectors of the cell that is given."], "caution": "Some of these results are doubtful; see the notes after them.", "structure": {"cell": {"a": 3.552, "c": 5.127}, "sites": [["Pt", "1a", 0, 0, 0], ["S", "2d", "1/3", "2/3", 0.2391]], "relaxed_in": "r²SCAN+rVV10", "starting_structure": "a measured one from the Crystallography Open Database"}, "values": {"slope_at_300_K_meV_per_K": null, "zero_point_shift_meV": null, "shift_at_300_K_meV": null, "change_from_0_to_300_K_meV": null, "band_gap_at_300_K_in_r²SCAN+rVV10_eV": null, "by_vibrations_at_a_fixed_lattice": {"slope_at_300_K_meV_per_K": -0.31, "zero_point_shift_meV": -50, "shift_at_300_K_meV": -114}, "valence_edge_at_a_fixed_lattice": {"at": "a point near k = (0, 0.17, 0.17)", "slope_at_300_K_meV_per_K": 0.13, "zero_point_shift_meV": 17, "shift_at_300_K_meV": 48}, "conduction_edge_at_a_fixed_lattice": {"at": "a point near k = (0, 0.28, 0.29)", "slope_at_300_K_meV_per_K": -0.18, "zero_point_shift_meV": -33, "shift_at_300_K_meV": -66}, "frohlich_coupling": {"hole": 0.068, "electron": 0.051}, "frohlich_binding_meV": {"hole": 3, "electron": 2}, "frohlich_mass_m_e": {"hole": 0.61, "electron": 0.34}, "mean_electronic_permittivity": 14.9, "mean_static_permittivity": 16.2, "mean_polar_phonon_meV": 40, "mean_phonon_meV": 31, "rms_displacement_along_one_axis_pm": {"S": {"0 K": 4.6, "300 K": 8.8}, "Pt": {"0 K": 2.9, "300 K": 7.9}}}, "ground_state": {"method": "r²SCAN+rVV10", "program": "our DFT code", "energy_above_hull_meV_per_atom": 0, "band_gap_eV": 0.78, "band_gap_with_spin_orbit_eV": 0.83, "magnetic_order": "none"}, "notes_on_the_results": {"notes": ["The expansion changes the volume by +0.10% at 0 K and +0.06% at 300 K, by which temperature it has changed a by +0.39% and c by −0.72%.", "That would move the gap by −18 meV at 0 K and −43 meV at 300 K, with a slope of −0.119 meV/K.", "With that expansion the gap's shifts at 0 and 300 K would be −68 and −157 meV, with a slope of −0.429 meV/K. Those totals are too unsure to be among the values, and the shifts at a fixed lattice aren't those of a real crystal.", "Halving that mesh moves the shifts at 0 and 300 K by 1 and 1 meV, and the slope by 0.00 meV/K.", "In VASP's runs for the vibrations, the gap between the wave vectors of the ground state's edges is 0.80 eV before any shift.", "The modes that slide and bend the layers are therefore rough, and so is the slope, which they feed.", "The remaining notes are on the crystal's structure and ground state.", "At its size, the gap in r²SCAN+rVV10 is typically 20 to 40% too narrow, by our tests, and can be under half the real one."]}, "run_times": {"this_property": ["Our DFT code, r²SCAN single point (3 atoms, 450 k-points): 3 s on 4 vCPUs (Intel Xeon).", "Our DFT code, r²SCAN DFPT permittivity and Born charges with their ground state (3 atoms, 450 k-points, 576-point k-mesh for the field's response in a reduced basis): 3.8 min on 4 vCPUs (Intel Xeon).", "The learned potential PET-OMAD, relaxation, and quasi-harmonic phonons in supercells (3-atom unit cell): 36 s on 4 vCPUs (AMD EPYC).", "Our DFT code, r²SCAN+rVV10 single point, 4 runs (3 atoms, 864 k-points): 11 s each on 4 vCPUs (Intel Xeon), summing to 44 s.", "Our DFT code, r²SCAN+rVV10 single point with band energies, 9 runs (3 atoms, 450 k-points): from 4 s (bands at 1 k-point) to 9 s (bands at 64 k-points) on 4 vCPUs (Intel Xeon), summing to 58 s."]}}